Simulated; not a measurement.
{"formula": "Ta6W2Mo", "space_group": "C2/m", "property": "plasma frequency and Fermi velocity", "method": {"name": "r²SCAN", "program": "The DFT code and BoltzTraP2 26.3.1", "known_error": "In our tests on 28 metals, its plasma frequencies missed the measured ones by 13% in the median and were mostly too high, most of all in the magnets Fe and FeSn, at 1.7 and 2.6 times the measured."}, "notes": ["BoltzTraP2 interpolated the bands from 7961 irreducible k-points. The sums over the Fermi surface are at 300 K, without spin–orbit coupling. The plasma frequency is Drude's, unscreened. All electrons are taken to have one mean free path λ, which isn't calculated. Correlations that make electrons heavier are left out."], "structure": {"cell": {"a": 10.229, "b": 3.245, "c": 9.778, "beta": 107.54}, "sites": [["Ta", "4i", 0.0085, 0, 0.3326], ["Ta", "4i", 0.3308, 0, 0.4371], ["Ta", "4i", 0.336, 0, 0.1109], ["W", "4i", 0.3333, 0, 0.7832], ["Mo", "2a", 0, 0, 0]], "relaxed_in": "r²SCAN", "starting_structure": "a calculated one from the Alexandria database"}, "values": {"plasma_frequency_eV": 6.19, "rms_fermi_velocity_1e5_m_per_s": 5.47, "resistivity_times_mean_free_path_1e-16_ohm_m2": 7.48, "lowest_plasma_frequency_eV": 5.3, "highest_plasma_frequency_eV": 7.26, "resistivity_times_mean_free_path_along_best_axis_1e-16_ohm_m2": 5.31, "resistivity_times_mean_free_path_along_worst_axis_1e-16_ohm_m2": 10.4}, "ground_state": {"method": "r²SCAN", "program": "dft", "energy_above_hull_meV_per_atom": 41, "magnetic_order": "none"}, "notes_on_the_results": {"notes": ["The plasma frequency is 7.26 eV along b, 5.86 at 11° from the normal to the bc plane and 5.30 at 11° from c, with a root mean square of 6.19. On their own k-mesh, these sums have 0.84 states per eV and atom at the Fermi level.", "The resistivity times λ is 5.31 × 10⁻¹⁶ Ω m² along b, 8.54 at 2° from the normal to the bc plane and 10.4 at 2° from c, with a harmonic mean of 7.48."]}, "run_times": {"this_property": ["r²SCAN single point with band energies, 15 runs (9 atoms, 288 k-points): from 10 s (bands at 320 k-points) to 29 s (bands at 1,326 k-points) on 16 vCPUs (AMD EPYC), summing to 5.3 min.", "BoltzTraP2, band interpolation and Boltzmann transport, 4 runs (9 atoms): from 9 s (10 bands, 132 irreducible k-points) to 57 s (11 bands, 2,769 irreducible k-points) on 4 vCPUs (AMD EPYC), summing to 92 s.", "BoltzTraP2, band interpolation and Boltzmann transport (9 atoms, 11 bands, 7,961 irreducible k-points): 2.7 min on 32 vCPUs (AMD EPYC).", "Together these used 3.0 vCPU-hours."]}}